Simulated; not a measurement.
{"formula": "KB6", "space_group": "Pm-3m", "property": "relaxed structure and ground state", "method": {"name": "PBE0", "program": "dft", "in_general": "The crystal is relaxed with density functional theory in a plane-wave PAW code, using PBE0, a hybrid functional with a quarter of exact exchange, with spin. DFT starts from a learned potential's guess (PET-MAD or PET-OMat) where that lies near the starting structure, and from the starting structure too where the guess goes far. A few collinear magnetic orders are tried wherever a moment survives, and the relaxation keeps the starting symmetry unless such an order lowers it. All this is at 0 K, for perfectly ordered crystals, without zero-point energy, spin–orbit coupling, a Hubbard U or long-range dispersion forces. Here r²SCAN relaxes each crystal first and searches its magnetic orders. PBE0 then relaxes it again on a coarser k-mesh, and its energy is corrected to the usual mesh by the change that r²SCAN shows between the two. In HSE06, where we tested it, that leaves an error of about 2 meV per atom in an insulator, and up to 20 in a metal. Where both functionals give a crystal no moments and a gap of over 0.15 eV, and r²SCAN shows that the coarser mesh displaces its structure, that is corrected in the same way."}, "notes": ["PBE0 began from r²SCAN's result, and ran on a coarser k-mesh. Its energy is corrected to the usual mesh by the change that r²SCAN shows between the two, which in a metal leaves it uncertain by 5 to 20 meV per atom."], "structure": {"cell": {"a": 4.206}, "sites": [["K", "1a", 0, 0, 0], ["B", "6f", 0.1991, 0.5, 0.5]], "relaxed_in": "PBE0", "starting_structure": "a calculated one from the Materials Project", "before_relaxation": {"space_group": "Pm-3m", "cell": {"a": 4.212}, "sites": [["K", "1a", 0, 0, 0], ["B", "6f", 0.1989, 0.5, 0.5]]}}, "values": {"volume_Å3_per_atom": 10.63, "density_g_per_cm3": 2.32, "formation_energy_eV_per_atom": 0.016, "band_gap_eV": 0.0, "magnetic_order": "none"}, "notes_on_the_results": {"notes": ["Relaxed KB₆: space group Pm-3m, 7 atoms in the primitive cell, 10.63 Å³ per atom, 2.32 g/cm³", "Neighbours: K has 24 B at 3.09 Å. B has 5 B (1 at 1.67 and 4 at 1.79 Å) and 4 K at 3.09 Å.", "Formation energy: 0.016 eV per atom, from bcc K (space group Im-3m) and α-rhombohedral B (space group R-3m).", "Magnetism: no moments.", "r²SCAN had relaxed the crystal to 10.66 Å³ per atom.", "Band gap (PBE0): none, so it is a metal."]}, "run_times": {"this_calculation": ["r²SCAN single point, 6 runs (7 atoms): from 3 s (500 k-points, light settings) to 4 s (1,372 k-points) on 4 vCPUs (AMD EPYC), summing to 22 s.", "r²SCAN relaxation (7 atoms, 500 k-points, 5 steps): 5 s on 4 vCPUs (AMD EPYC).", "PBE0 relaxation (7 atoms, 256 k-points, 4 steps): 20 s on 16 vCPUs (AMD EPYC).", "Together these used 7.1 vCPU-minutes."]}}